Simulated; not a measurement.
{"formula": "Gd2SnS5", "space_group": "Pbam", "property": "effective masses", "method": {"name": "r²SCAN without spin–orbit coupling or phonons, as the bare bands' conductivity masses, averaged over each edge's carriers at 300 K", "program": "The DFT code and BoltzTraP2 26.3.1", "known_error": "We have no test on magnets, whose masses depend strongly on the functional."}, "notes": ["A carrier's mass is the harmonic mean over directions.", "The distance to the next band is the least at one k-point, among the states within 0.1 eV of the edge.", "The moments are held in their order, which a real crystal may have lost at 300 K. Another order, even of nearly the same energy, can halve or double a heavy mass.", "Coordinates of k are in the reciprocal axes of the conventional cell.", "The remaining notes are on the crystal's structure and ground state.", "r²SCAN can choose the wrong magnetic order, or give one to a crystal that really has none."], "caution": "Some of these results are doubtful; see the notes after them.", "values": {"electron_mass_mₑ": 0.25, "electron_masses_by_direction_mₑ": {"along c": 0.2, "along b": 0.22, "along a": 0.46}, "electron_density_of_states_mass_mₑ": 0.25, "effective_density_of_conduction_states_at_300_K_per_cm3": 3.1e+18, "conduction_bottom_at": "Γ", "distance_to_the_next_conduction_band_of_its_spin_eV": 1.06, "hole_mass_mₑ": 1.0, "hole_masses_by_direction_mₑ": {"along a": 0.6, "along c": 1.5, "along b": 1.5}, "hole_density_of_states_mass_mₑ": 1.6, "effective_density_of_valence_states_at_300_K_per_cm3": 5e+19, "valence_top_at": "near k = (0, 0, 0.12)", "distance_to_the_next_valence_band_of_its_spin_eV": 0.16}, "structure": {"cell": {"a": 7.794, "b": 11.368, "c": 3.836}, "sites": [["Gd", "4g", 0.0311, 0.327, 0], ["Sn", "2b", 0, 0, 0.5], ["S", "2d", 0, 0.5, 0.5], ["S", "4g", 0.1701, 0.0939, 0], ["S", "4h", 0.1737, 0.8058, 0.5]], "relaxed_in": "r²SCAN", "starting_structure": "a measured one from the Crystallography Open Database"}, "ground_state": {"method": "r²SCAN", "program": "dft", "energy_above_hull_meV_per_atom": 2, "magnetic_order": "antiferromagnetic"}, "notes_on_the_results": {"notes": ["The gap of these bands, 0.41 eV, is well under HSE06's, 0.86, so a light band's mass is probably too light.", "The remaining notes are on the crystal's structure and ground state.", "In r²SCAN, a gap as narrow as this crystal's is often half the real one, or less."]}, "run_times": {"this_property": ["r²SCAN single point with band energies, 7 runs (16 atoms, 120 k-points, spin-polarised): from 21 s (bands at 1 k-point) to 74 s (bands at 320 k-points) on 16 vCPUs (AMD EPYC), summing to 6.1 min.", "BoltzTraP2, band interpolation and Boltzmann transport (16 atoms, 6 bands, 544 irreducible k-points): 12 s on 4 vCPUs (AMD EPYC).", "Together these used 98 vCPU-minutes."]}}